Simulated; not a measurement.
{"formula": "Ba3TiSn2O9", "space_group": "P-3m1", "property": "orbital make-up of the electronic states", "method": {"name": "r²SCAN, with Löwdin's projections of the states", "program": "our DFT code", "known_error": "In our tests on 61 crystals, our DFT code and VASP agreed within 0.05 eV on a centre and 1 point on a share nine times in ten, but another choice of orbitals often changes a share by 10 to 60% of itself, and typically moves a centre by 0.1 eV, or by 0.3 for an early metal's d and 0.7 for a metal's p."}, "notes": ["Our DFT code projects the states on free atoms' orbitals, made orthogonal by Löwdin's method, and our own script averages over energy, so counts and shares are approximate.", "A shell's centre is the mean energy of the middle 80% of its filled states, over all its element's atoms, and its marks are the means around their 10% and 90% points. Its count includes its share of the bonds, so a formally empty shell has one too.", "What a shell has below the lowest energy that is counted, as in the 2s bands of N, O and F, is left out, so its count can be short.", "Energies are from the valence-band top, and states are counted down to −12 eV, or −17 for Ba 5p and Sn 5s. A shell may have gaps between its marks, so its centre is a mean and needn't be a level. Weight in a distant band can pull a mark far out, and the centre too.", "The shares of the highest filled and the lowest empty state are means over any states that are degenerate with them. Those within 0.3 eV can differ, since a flatter band nearby can outweigh that state.", "The rest of the states lies in shells that aren't named, such as most elements' outer s, or in no orbital, as between the atoms. Most metals' empty p shells aren't projected on, so their neighbours' counts and shares take in part of that weight.", "The empty d shell of Ba is projected on for the shares, and not for the counts.", "The d shell of Ba is wide enough to take in part of the neighbours' states, so its weight in the filled states can be too high.", "These states are calculated without spin–orbit coupling, which would split Ba 5p and Sn 5p.", "The remaining notes are on the crystal's structure and ground state.", "In a wide-gap oxide of Ti, V, Nb, Ta, Mo or W, the gap in r²SCAN is typically 0 to 15% below the measured edge of absorption, by our tests."], "values": {"filled_shells": {"Ba 5p": {"electrons_per_atom": 5.9, "centre_eV": -10.18, "lower_mark_eV": -10.5, "upper_mark_eV": -8.8}, "Ti 3d": {"electrons_per_atom": 2.0, "centre_eV": -2.81, "lower_mark_eV": -4.9, "upper_mark_eV": -1.7}, "Sn 5s": {"electrons_per_atom": 0.6, "centre_eV": -6.57, "lower_mark_eV": -7.6, "upper_mark_eV": -4.9}, "Sn 5p": {"electrons_per_atom": 0.9, "centre_eV": -3.88, "lower_mark_eV": -6.6, "upper_mark_eV": -1.8}, "O 2p": {"electrons_per_atom": 5.2, "centre_eV": -1.79, "lower_mark_eV": -4.6, "upper_mark_eV": -0.4}}, "shares_within_0.3_eV_of_the_valence_band_top_percent": {"O 2p": 97, "Ba 5d": 2, "the rest": 1}, "shares_within_0.3_eV_of_the_conduction_band_bottom_percent": {"Ti 3d": 79, "O 2p": 13, "Ba 5d": 4, "Sn 5p": 1, "Sn 5s": 1, "the rest": 3}, "shares_of_the_highest_filled_state_percent": {"O 2p": 99, "the rest": 1}, "shares_of_the_lowest_empty_state_percent": {"Ti 3d": 32, "Sn 5s": 29, "O 2p": 11, "Sn 5p": 5, "Ba 5d": 1, "the rest": 21}}, "structure": {"cell": {"a": 5.777, "c": 7.077}, "sites": [["Ba", "1a", 0, 0, 0], ["Ba", "2d", "1/3", "2/3", 0.3347], ["Ti", "1b", 0, 0, 0.5], ["Sn", "2d", "1/3", "2/3", 0.829], ["O", "3e", 0.5, 0, 0], ["O", "6i", 0.1626, 0.8374, 0.6613]], "relaxed_in": "r²SCAN", "starting_structure": "a calculated one from the Alexandria database"}, "ground_state": {"method": "r²SCAN", "program": "our DFT code", "energy_above_hull_meV_per_atom": 0, "magnetic_order": "none"}, "notes_on_the_results": {"notes": ["The highest energy at which Ba 5p holds most of the states is −9.87 eV, and the next band begins 1.90 eV above that."]}, "run_times": {"this_property": ["Our DFT code, r²SCAN single point with density of states, 2 runs (15 atoms, 100 k-points, 968-point k-mesh for the density of states): 17 to 22 s each on 16 vCPUs (AMD EPYC).", "Of these, the runs added for the analysis of the shells (methods run: r²SCAN) used 5.9 vCPU-minutes.", "Of these, the runs added for the analysis of the band edges (methods run: r²SCAN) used 4.5 vCPU-minutes.", "A calculation may also rest on runs that weren't added for it."]}}